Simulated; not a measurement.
{"material": "amorphous Si₇₀Al₃₀ oxynitride with 15% N", "nominal_atomic_percent": {"Al": 11.03, "N": 9.49, "O": 53.76, "Si": 25.73}, "how_its_cells_were_made": "The learned potential PET-MAD-S 1.6 cooled 6 melts of about 99 atoms (starting temperature 4000 to 4400 K) at 88 to 98 K/ps, with its pressure corrected to DFT's, to 45% of their starting temperature, and then to 300 K in a few ps. VASP, in r²SCAN+rVV10 without spin, then relaxed each glass's atoms and volume at 0 K. Springs kept the hot anions from pairing. So fast a quench leaves more disorder than a real glass has, and the composition may really crystallise or unmix.", "cell": "Number 4 of 6. One cell's values scatter about the glass's.", "atoms_in_the_cell": {"Al": 11, "N": 9, "O": 53, "Si": 25}, "structure": {"method": "A learned potential's quench, last relaxed in r²SCAN+rVV10 by our DFT code.", "cubic_cell_side_angstrom": 10.913, "positions_angstrom": {"Al": [[6.48, 7.68, 8.8], [0.0, 3.67, 2.81], [4.67, 10.21, 3.62], [1.55, 3.7, 0.19], [7.87, 7.34, 3.6], [7.48, 10.71, 7.9], [4.33, 4.52, 9.95], [6.93, 10.01, 2.09], [2.49, 3.34, 7.29], [2.11, 0.53, 5.17], [7.68, 7.58, 0.42]], "N": [[7.94, 5.83, 0.86], [3.76, 5.17, 3.23], [5.72, 4.48, 1.9], [3.31, 9.02, 3.53], [2.14, 6.9, 8.29], [2.67, 1.77, 6.45], [6.17, 4.5, 9.99], [2.87, 0.74, 1.13], [8.2, 2.36, 5.65]], "O": [[5.5, 1.84, 1.05], [8.29, 8.5, 4.81], [3.61, 9.11, 8.8], [9.83, 4.59, 5.52], [1.58, 1.13, 3.66], [9.05, 10.26, 8.36], [6.42, 6.4, 3.93], [7.19, 10.56, 6.22], [8.21, 8.26, 9.8], [7.78, 3.08, 0.84], [5.97, 7.79, 10.59], [0.44, 3.14, 9.88], [3.39, 3.89, 8.64], [7.53, 3.93, 7.33], [7.6, 8.41, 2.0], [0.95, 5.0, 3.91], [3.63, 2.58, 2.92], [3.5, 8.67, 0.8], [7.22, 2.0, 3.15], [7.69, 0.35, 1.2], [5.18, 10.39, 1.88], [10.4, 4.69, 1.54], [4.64, 0.31, 7.58], [3.76, 6.38, 10.46], [7.47, 6.31, 8.34], [6.25, 9.51, 8.53], [0.2, 6.68, 6.23], [3.63, 8.35, 6.28], [10.33, 9.56, 10.58], [4.96, 7.05, 8.1], [6.44, 10.0, 3.84], [9.21, 6.33, 3.22], [1.29, 2.92, 1.81], [1.02, 9.21, 1.81], [1.63, 9.78, 5.48], [8.78, 0.15, 4.16], [10.07, 3.11, 7.63], [5.44, 2.36, 6.21], [4.85, 0.05, 10.22], [5.08, 7.1, 1.9], [10.49, 8.07, 8.36], [1.5, 4.39, 6.39], [2.2, 7.0, 4.77], [10.03, 7.35, 0.96], [3.45, 3.83, 0.53], [10.81, 5.46, 8.51], [1.36, 7.88, 10.57], [9.84, 2.57, 3.55], [4.09, 0.32, 4.94], [8.81, 4.26, 9.53], [1.49, 5.34, 10.66], [2.06, 6.95, 2.21], [7.11, 1.48, 8.14]], "Si": [[6.94, 4.47, 0.66], [9.44, 5.96, 1.67], [0.45, 6.83, 7.83], [4.57, 7.52, 0.46], [9.55, 9.05, 9.24], [6.93, 2.34, 6.82], [4.46, 0.56, 0.79], [7.43, 4.81, 8.86], [4.14, 3.86, 2.09], [9.07, 3.55, 6.46], [0.43, 5.22, 5.56], [0.21, 8.51, 0.59], [2.61, 8.58, 5.04], [2.12, 6.6, 10.0], [10.32, 3.99, 9.0], [4.26, 1.23, 6.33], [7.07, 1.81, 1.52], [2.35, 1.68, 2.36], [5.35, 5.84, 2.9], [4.76, 10.22, 8.81], [2.5, 8.56, 2.11], [7.76, 9.99, 4.87], [2.32, 6.01, 3.5], [8.55, 1.78, 4.08], [3.57, 7.79, 7.8]]}}, "density": {"method": "The volume that VASP's r²SCAN+rVV10 gave after the learned potential's quench.", "known_error": "It was 4% from the measured density (root mean square) in 45 oxide glasses and dense films.", "g_per_cm3": 2.52}, "thermal_conductivity": {"method": "Calculated by the harmonic theory of Allen and Feldman, in r²SCAN+rVV10 without spin, by our plane-wave PAW DFT code. That relaxed the cell's atoms again at its volume, to 0.003 eV/Å, and found its force constants by perturbation theory, at 500 eV and Γ. They were interpolated to 4×4×4 wavevectors, with the long-ranged forces of the Born charges. A mode's diffusivity sums its couplings to the others by the heat flux, and we gave that sum's delta function a Gaussian's standard deviation of 1.6 meV, which is four spacings of the lower half of the modes. The modes have Bose–Einstein statistics, and the structure is frozen at every temperature. Anharmonicity, the long free paths of sound waves, any electrons' heat and a film's interfaces are left out.", "known_error": "It usually reads low, and it failed its check on films. For about 55 bulk oxide glasses at room temperature, it gave a median 0.8 of the measured value, and 0.65 to 1.1 for eight in ten. About a quarter of those were measured as diffusivities, which we multiplied by our own heat capacities. For 19 oxide and nitride films the median was 0.8 too, but that range was 0.5 to 1.6, and it predicted the changes between one laboratory's films no better than assuming none. In–Zn and In–Ga–Zn oxides read 0.45 to 0.75, and no oxide of Hf or Zr could be checked. Other temperatures are nearly unchecked, and the cold values can be much lower still, as Si₃N₄'s was at 100 K.", "at_300_k_w_per_m_k": 0.956, "along_x_y_and_z_at_300_k_w_per_m_k": [1.02, 0.855, 0.994], "by_temperature_w_per_m_k": {"100 K": 0.411, "150 K": 0.614, "200 K": 0.763, "250 K": 0.873, "300 K": 0.956, "400 K": 1.07, "500 K": 1.14, "600 K": 1.18}}, "dielectric_response": {"method": "Perturbation theory in r²SCAN+rVV10 by our DFT code, on a shifted 2×2×2 mesh, with the ions' part from the harmonic modes at Γ. One soft mode can dominate that part in a cell.", "known_error": "These weren't themselves checked against measurements. In 356 oxide cells both constants were a median 2% above those of a method in VASP, whose static constant erred by about 25% against measured oxides. That one was 1.6 to 1.8 times too high for five of nine films with much La or Zr, and only 0.4 to 0.6 of the four highest measured constants, those of Nb₂O₅, SrTa₂O₆, LaLuO₃ and a bismuth borate.", "electronic_dielectric_constant": 2.51, "static_dielectric_constant": 5.55, "mean_born_charges_e": {"Al": 2.71, "N": -1.98, "O": -1.7, "Si": 3.13}}, "run_times": ["r²SCAN+rVV10 relaxation, perturbation theory with a field and Allen–Feldman sums in our DFT code (98 atoms): 357 s on 16 vCPUs (AMD EPYC)."]}